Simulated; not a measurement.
{"formula": "BaSrMgBi2", "space_group": "Cmc2_1", "property": "Seebeck coefficient against doping and temperature", "of": {"carriers": "electrons"}, "method": {"name": "Boltzmann equation at a constant relaxation time, on HSE06's bands with spin–orbit coupling, as our own script fitted them to its levels and r²SCAN's", "program": "The DFT code and BoltzTraP2 26.3.1", "known_error": "In our tests on 16 doped crystals with gaps under 1 eV in r²SCAN, it missed 66 measured coefficients by 20 μV/K in the median, and nine in ten by under 70. Our checks add no k-points between the lines that a note describes, so a value can occasionally be off by several times what they show, above all where many bands cross near an edge, as in a supercell."}, "notes": ["The undoped values hang on the gap, and the coefficient above all on the assumption that electrons and holes have the same relaxation time. At 300 K they hold only for a perfect crystal, since a real one's defects can outnumber so few carriers.", "Each mass is that of one parabolic band with as many electrons and the same conductivity or Seebeck coefficient. Those are of the electrons alone, and count the undoped crystal's own among them.", "The values without an axis are for grains of all orientations side by side.", "While one sign of carrier conducts, the coefficient depends on how the relaxation time changes with energy, and not on its length. The second set of values has scattering in proportion to the density of states, which in doped crystals missed measurements by more, nearly always falling short, and sometimes had the wrong sign.", "The highest power factor is sought among the dopings of 10¹⁷ to 10²¹ per cm³ that give the coefficient the carriers' own sign, and leave the Fermi level within 0.5 eV of the gap.", "Doping only moves the Fermi level in the static crystal's bands, which is crude at 10²¹ per cm³. Phonon drag and polarons are left out, and whether the crystal can be so doped or so heated isn't calculated.", "The remaining notes are on the crystal's structure and ground state.", "The ground state's two gaps alone don't show whether spin–orbit coupling has inverted the bands.", "Without spin–orbit coupling, the gap in r²SCAN+rVV10 of a compound of Pb, Bi or Po can be far wider than the real one, as it is in PbTe and Bi₂Te₃.", "With spin–orbit coupling a gap in r²SCAN+rVV10 is usually too narrow, unless the bands are inverted, so it needn't be nearer the real one than the gap without."], "values": {"net_doping_per_cm3": [1e+18, 1e+19, 1e+20, 1e+21], "seebeck_coefficient_microvolt_per_K": {"300 K": [-364, -178, -59, null], "600 K": [-254, -264, -107, null], "900 K": [-75, -243, -148, null]}, "seebeck_coefficient_with_scattering_by_density_of_states_microvolt_per_K": {"300 K": [-317, -134, -27, null], "600 K": [null, -206, -58, null], "900 K": [null, -177, -85, null]}, "seebeck_coefficient_by_axis_microvolt_per_K": {"a": {"300 K": [-364, -178, -57, null], "600 K": [-358, -265, -106, null], "900 K": [-208, -280, -148, null]}, "b": {"300 K": [-366, -181, -53, null], "600 K": [null, -257, -89, null], "900 K": [null, -177, -126, null]}, "c": {"300 K": [-363, -178, -70, null], "600 K": [-34, -266, -121, null], "900 K": [102, -162, -160, null]}}, "conductivity_over_relaxation_time_1e18_per_ohm_m_s": {"300 K": [0.1, 0.99, 8.9, null], "600 K": [0.15, 0.93, 8.5, null], "900 K": [0.62, 1.1, 7.8, null]}, "conductivity_over_relaxation_time_by_axis_1e18_per_ohm_m_s": {"a": {"300 K": [0.22, 2.1, 19, null], "600 K": [0.28, 2.0, 18, null], "900 K": [1.0, 2.1, 16, null]}, "b": {"300 K": [0.04, 0.4, 3.6, null], "600 K": [0.069, 0.38, 3.2, null], "900 K": [0.32, 0.43, 2.8, null]}, "c": {"300 K": [0.047, 0.45, 4.4, null], "600 K": [0.1, 0.45, 4.4, null], "900 K": [0.52, 0.61, 4.2, null]}}, "undoped_seebeck_coefficient_microvolt_per_K": {"300 K": null, "600 K": -22, "900 K": -35}, "undoped_seebeck_coefficient_with_scattering_by_density_of_states_microvolt_per_K": {"300 K": null, "600 K": null, "900 K": null}, "undoped_seebeck_coefficient_by_axis_microvolt_per_K": {"a": {"300 K": -401, "600 K": -235, "900 K": -179}, "b": {"300 K": null, "600 K": null, "900 K": 99}, "c": {"300 K": 445, "600 K": 217, "900 K": 137}}, "undoped_conductivity_over_relaxation_time_1e18_per_ohm_m_s": {"300 K": 0.002, "600 K": 0.12, "900 K": 0.61}, "undoped_conductivity_over_relaxation_time_by_axis_1e18_per_ohm_m_s": {"a": {"300 K": 0.0025, "600 K": 0.17, "900 K": 0.96}, "b": {"300 K": null, "600 K": 0.065, "900 K": 0.33}, "c": {"300 K": 0.0024, "600 K": 0.12, "900 K": 0.55}}, "undoped_carriers_of_each_sign_per_cm3": {"300 K": 8900000000000000.0, "600 K": 6.5e+17, "900 K": 3.8e+18}, "fermi_level_above_the_conduction_band_bottom_eV": {"300 K": [-0.04, 0.03, 0.19, null], "600 K": [-0.13, -0.02, 0.17, null], "900 K": [-0.16, -0.08, 0.14, null]}, "conductivity_mass_in_electron_masses": {"300 K": [0.28, 0.29, 0.32, null], "600 K": [0.3, 0.3, 0.33, null], "900 K": [0.33, 0.33, 0.36, null]}, "seebeck_mass_in_electron_masses": {"300 K": [0.37, 0.37, 0.43, null], "600 K": [0.39, 0.39, 0.42, null], "900 K": [0.41, 0.41, 0.43, null]}, "highest_power_factor_over_relaxation_time_1e10_W_per_m_K2_s": {"300 K": 3.4, "600 K": 9.9, "900 K": 17}, "doping_at_that_power_factor_per_cm3": {"300 K": 2e+19, "600 K": 7e+19, "900 K": 1e+20}, "seebeck_coefficient_at_that_power_factor_microvolt_per_K": {"300 K": -123, "600 K": -131, "900 K": -140}, "gap_of_these_bands_eV": 0.32}, "structure": {"cell": {"a": 4.951, "b": 18.918, "c": 7.881}, "sites": [["Ba", "4a", 0, 0.201, 0], ["Sr", "4a", 0, 0.0228, 0.3029], ["Mg", "4a", 0, 0.4067, 0.1404], ["Bi", "4a", 0, 0.1667, 0.5471], ["Bi", "4a", 0, 0.4382, 0.5183]], "relaxed_in": "r²SCAN+rVV10", "starting_structure": "a guess, made by putting other elements into another crystal's structure, and relaxing or resizing it with learned potentials"}, "ground_state": {"method": "r²SCAN+rVV10", "program": "dft", "energy_above_hull_meV_per_atom": 0, "magnetic_order": "none"}, "notes_on_the_results": {"notes": ["The bands are r²SCAN's, corrected by a fit to HSE06's own levels at 42 k-points. Near the edges the fit misses a point that is left out of it by about 6 meV, on average.", "The bands have a gap of 0.32 eV, against a gap of 0.27 eV in r²SCAN with spin–orbit coupling.", "Within 0.3 eV of their bottom, the conduction bands have minima at the zone-boundary point k = (0, 1, 0) (one valley) and at Γ (one valley, 0.16 eV higher). Here k is in the reciprocal axes of the conventional cell. Valleys with a barrier of under 15 meV between them count as one. Where two bands cross, the interpolation can make the crossing look like a valley.", "The sums count the calculated bands' states within 1.2 eV of the band edges, with BoltzTraP2's limit on the Fermi function's argument (fd._FD_XMAX) set to 60. For the second set, our script finds the mean squared velocity at each energy in bins of 0.005 meV, on up to eight randomly shifted k-meshes.", "BoltzTraP2 interpolated the bands from 397 k-points that symmetry leaves distinct, and misses further points near the edges by about 1 meV. The crystal's lattice planes lie up to 9.5 Å apart, so each k-point near a band edge was put on a line of 12 across the zone, at right angles to those planes. As a check, the sums were repeated with lines of half as many, and with a Fourier series that is smoother from one line to the next, each time with other random shifts. That changes the given tables of Seebeck coefficients and conductivities by 5% or less, with a coefficient's size taken as at least 86 μV/K and at most 500. Any that it changes by over 5%, or doesn't give, is null, as is an axis's coefficient wherever its conductivity is. So is any mass or power factor that rests on one, or itself changes by over 10%, or whose best doping isn't settled.", "The undoped crystal's own electrons and holes change the coefficient by 10 μV/K or more up to 10¹⁸ per cm³ at 600 K and up to 10¹⁹ at 900 K, and the second set's often at heavier doping and lower temperature too. Those values hang on the gap, and on giving electrons and holes the same relaxation time.", "A Seebeck coefficient is also null where the Fermi level would lie over 0.5 eV beyond the gap, which wasn't calculated."]}, "run_times": {"this_property": ["r²SCAN single point, 2 runs (10 atoms): 12 s (36 k-points) and 25 s (135 k-points) on 4 vCPUs (AMD EPYC).", "r²SCAN single point with band energies (10 atoms, 60 k-points, bands at 103 k-points): 20 s on 16 vCPUs (AMD EPYC).", "r²SCAN single point with band energies (10 atoms, 60 k-points, bands at 24 k-points): 30 s on 4 vCPUs (AMD EPYC).", "r²SCAN+SOC single point with band energies, 7 runs (10 atoms, 48 k-points): from 17 s (bands at 5 k-points) to 1.7 min (bands at 92 k-points) on 16 vCPUs (AMD EPYC), summing to 4.6 min.", "Gaussian-process model of a hybrid's correction to the bands, 3 runs: 1 to 2 s each on 4 vCPUs, summing to 5 s.", "HSE06+SOC single point with band energies, 4 runs (10 atoms, 36 k-points, light settings): from 2.6 min to 2.9 min (both of those: bands at 9 k-points) on 32 vCPUs (AMD EPYC), summing to 11 min.", "r²SCAN+SOC single point with band energies, 2 runs (10 atoms, 48 k-points, bands at 108 k-points): 1.8 to 2.2 min each on 16 vCPUs (Intel Xeon).", "BoltzTraP2, band interpolation and Boltzmann transport, 3 runs (10 atoms, 14 bands): from 14 s (397 irreducible k-points) to 29 s (333 irreducible k-points) on 4 vCPUs (AMD EPYC), summing to 71 s.", "BoltzTraP2, band interpolation and search for valleys (10 atoms, 14 bands, 187 irreducible k-points): 9 s on 4 vCPUs (AMD EPYC).", "Together these used 8.4 vCPU-hours."]}}